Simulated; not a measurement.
{"formula": "Rb4PbP2Se8", "space_group": "Ibam", "property": "band gap", "method": {"name": "HSE06, without phonons or spin–orbit coupling, but for the values that name the coupling", "program": "dft", "known_error": "In our tests on 56 compounds of Tl, Pb or Bi, HSE06 without spin–orbit coupling missed the measured gap by 0.5 eV on average, and was usually too wide."}, "notes": ["HSE06's band edges were sought on its k-mesh, at points where the ground state's bands lie at or near their edges, and where its own levels pointed to a narrower gap. So a place that symmetry doesn't fix is usually taken from those bands, and is only rough.", "The change that spin–orbit coupling makes to the gap is from HSE06 made self-consistent with it.", "HSE06's band edges weren't searched for again with the coupling, so its gap with that may really be narrower.", "In our tests on 16 gaps under 4 eV, HSE06 with the coupling was 0.2 eV narrower than measured on average, and it can be 1 eV narrower in an ionic crystal.", "Coordinates of k are in the reciprocal axes of the conventional cell."], "caution": "The crystal's structure or ground state is in some doubt; see the notes after the results.", "structure": {"cell": {"a": 9.321, "b": 18.923, "c": 10.439}, "sites": [["Rb", "8g", 0, 0.2364, 0.25], ["Rb", "8j", 0.1151, 0.4138, 0], ["Pb", "4a", 0, 0, 0.25], ["P", "8j", 0.2017, 0.1273, 0], ["Se", "8j", 0.0316, 0.8957, 0], ["Se", "8j", 0.245, 0.7403, 0], ["Se", "16k", 0.2078, 0.4236, 0.3275]], "relaxed_in": "r²SCAN+rVV10", "starting_structure": "a calculated one from the Materials Project"}, "values": {"band_gap_eV": 2.65, "gap_type": "indirect", "valence_top_at": "near k = (0, 0.33, 0)", "conduction_bottom_at": "zone-boundary point k = (0.5, 0.5, 0)", "least_direct_gap_eV": 2.7, "least_direct_gap_at": "zone-boundary point k = (0.5, 0.5, 0)", "band_gap_with_spin_orbit_eV": 2.31, "least_direct_gap_with_spin_orbit_eV": 2.36}, "measured": ["Measured on Rb4Pb(PSe4)2 (orthorhombic): band gap 2.22 eV."], "ground_state": {"method": "r²SCAN+rVV10", "program": "dft", "energy_above_hull_meV_per_atom": 0, "band_gap_eV": 2.12, "band_gap_with_spin_orbit_eV": 1.82, "magnetic_order": "none"}, "notes_on_the_results": {"notes": ["The remaining notes are on the crystal's structure and ground state.", "The ground state's band edges weren't searched for again with spin–orbit coupling, so its gap with that may be too wide."]}, "run_times": {"this_property": ["HSE06 single point with band energies, 2 runs (30 atoms, 9 k-points): 53 s (bands at 2 k-points) and 66 s (bands at 7 k-points) on 32 vCPUs (AMD EPYC).", "HSE06+SOC single point with band energies (30 atoms, 9 k-points, bands at 2 k-points): 3.6 min on 32 vCPUs (AMD EPYC).", "Together these used 3.0 vCPU-hours."]}}